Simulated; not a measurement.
{"formula": "BaAu2(SO4)4", "space_group": "C2/m", "property": "surface energy and band edges", "of": {"face": "(1 0 -1)", "termination": "2 O, with 2 O at 0.53 Å and S2O2 at 1.12 Å beneath it as cut"}, "method": {"name": "r²SCAN on a slab, with HSE06 for the band edges that are marked so", "program": "dft", "known_error": "In our tests on ten faces, ionisation energies were on average 0.4 eV off in HSE06 and 0.8 in r²SCAN, and up to 1.1 and 1.7 too low (MgO), and seven faces' affinities 0.3 and 0.4 eV off on average, and up to 0.9 and 1.2; the surface energy is untested."}, "notes": ["The band edges are the crystal's own, and leave out the face's states in the gap.", "The cut breaks 4.1 Ba–O (2.72 Å) bonds per nm², for the two new faces together.", "The slab is bare and stoichiometric. A learned potential (PET-OMat) chose its cut and starting positions, from which r²SCAN relaxed it, with its middle held. A reconstruction may have been missed.", "The values leave out spin–orbit coupling.", "The remaining notes are on the crystal's structure and ground state.", "In our tests on compounds of Rh, Ir, Pd, Pt or Au with oxygen or a halogen, the gap in r²SCAN was typically 30 to 50% narrower than HSE06's, which may itself be too wide."], "structure": {"cell": {"a": 9.74, "b": 9.14, "c": 9.209, "beta": 112.21}, "sites": [["Ba", "2a", 0, 0, 0], ["Au", "2c", 0, 0, 0.5], ["Au", "2d", 0, 0.5, 0.5], ["S", "8j", 0.1579, 0.2494, 0.7262], ["O", "8j", 0.0208, 0.3483, 0.6634], ["O", "8j", 0.1369, 0.1637, 0.8474], ["O", "8j", 0.1583, 0.1515, 0.5909], ["O", "8j", 0.2077, 0.1662, 0.23]], "relaxed_in": "r²SCAN", "starting_structure": "a calculated one from the Materials Project", "slab": {"atoms": 115, "thickness_A": 19.6, "surface_cell": {"a": 9.14, "b": 10.58, "gamma": 90.0}}}, "values": {"surface_energy_J_per_m2": 0.17, "ionisation_energy_eV": 8.3, "electron_affinity_eV": 6.02, "ionisation_energy_hse06_eV": 9.32, "electron_affinity_hse06_eV": 5.74, "gap_at_face_eV": 1.96, "filled_surface_states_above_valence_top_eV": 0.33, "tensile_surface_stress_averaged_over_directions_N_per_m": 0.4, "outer_atoms_move_out_from_slab_middle_A": {"O": 0.13}}, "ground_state": {"method": "r²SCAN", "program": "dft", "energy_above_hull_meV_per_atom": 0, "magnetic_order": "none"}, "run_times": {"this_property": ["The learned potential PET-OMat, first guess at the structure, which DFT may not use (23 atoms): 9 s on 4 vCPUs (Intel Xeon).", "The learned potential PET-OMat, screening and relaxations of candidate slabs, 3 runs: from 2.1 min (at most 128 atoms, 1 face) to 11 min (at most 128 atoms, 12 faces) on 16 vCPUs (AMD EPYC), summing to 21 min.", "r²SCAN relaxation in a fixed cell, 4 runs (4 k-points, cell with vacuum): from 58 s (69 atoms, 8 steps) to 1.8 min (115 atoms, 6 steps) on 16 vCPUs (AMD EPYC), summing to 5.9 min.", "r²SCAN single point, 6 runs (cell with vacuum): from 24 s (69 atoms, 4 k-points) to 55 s (115 atoms, 6 k-points) on 16 vCPUs (AMD EPYC), summing to 3.6 min.", "r²SCAN single point, 2 runs (23 atoms): 20 s (42 k-points) and 20 s (54 k-points) on 4 vCPUs (AMD EPYC).", "r²SCAN single point with band energies, 2 runs (115 atoms, bands at 12 k-points, cell with vacuum): 1.8 min (6 k-points) and 1.9 min (9 k-points) on 16 vCPUs (AMD EPYC).", "r²SCAN single point with band energies, 2 runs (23 atoms, bands at 1 k-point): 12 s (18 k-points) and 16 s (45 k-points) on 4 vCPUs (AMD EPYC).", "HSE06 single point with band energies (23 atoms, 45 k-points, bands at 4 k-points): 47 s on 16 vCPUs (AMD EPYC).", "HSE06 single point (69 atoms, 4 k-points, cell with vacuum): 66 min on 16 vCPUs (AMD EPYC).", "HSE06 single point (69 atoms, 4 k-points, cell with vacuum): 37 min on 32 vCPUs (AMD EPYC).", "Together these used 47 vCPU-hours.", "These runs were for 2 cuts of its faces together."]}}